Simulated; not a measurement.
{"formula": "CaPtSi3", "space_group": "I4mm", "property": "Bader charges", "method": {"name": "r²SCAN, with Bader's analysis of the density", "program": "our DFT code", "known_error": "In our tests on over 100 crystals, our DFT code's and VASP's mean charges of an element differed by 0.01 e in the median, and by about 0.3 e at most, in perchlorates, where our DFT code's match a calculation with all the electrons."}, "notes": ["Sites are numbered by element in the order of the structure's list, and are given only where an element's atoms differ by 0.05 e or more.", "A Bader charge is not an oxidation state: in a salt it's usually smaller, and in an alloy it also counts how the atoms share the space.", "Our own script averages the atoms' charges, and gives any maximum of the density on a bond between two like atoms of a non-metal or metalloid to those atoms.", "Electrons between the atoms, as in an electride, count as an atom's unless the density has a maximum there.", "The values leave out spin–orbit coupling."], "values": {"mean_charges_e": {"Ca": 1.42, "Pt": -2.11, "Si": 0.23}, "charges_of_unlike_sites_e": {"Si1": -0.13, "Si2": 0.41}, "mean_basin_volumes_Å3": {"Ca": 13.1, "Pt": 26.8, "Si": 16.0}}, "structure": {"cell": {"a": 4.23, "c": 9.825}, "sites": [["Ca", "2a", 0, 0, 0], ["Pt", "2a", 0, 0, 0.3581], ["Si", "2a", 0, 0, 0.6002], ["Si", "4b", 0, 0.5, 0.2408]], "relaxed_in": "r²SCAN", "starting_structure": "a calculated one from the Materials Project"}, "ground_state": {"method": "r²SCAN", "program": "our DFT code", "energy_above_hull_meV_per_atom": 12, "magnetic_order": "none"}, "run_times": {"this_property": ["Our DFT code, r²SCAN single point with Bader charges (5 atoms, 972 k-points): 11 s on 4 vCPUs (AMD EPYC)."]}}